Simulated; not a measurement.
{"formula": "Hf2Au", "space_group": "I4/mmm", "property": "relaxed structure and ground state", "method": {"name": "r²SCAN-L", "program": "VASP 6.6.1", "in_general": "The crystal is relaxed with density functional theory in VASP, a plane-wave PAW code, using r²SCAN-L, a meta-GGA functional that takes the density's Laplacian in place of the orbitals' kinetic energy, with spin. DFT starts from a learned potential's guess (PET-MAD or PET-OMat) where that lies near the starting structure, and from the starting structure too where the guess goes far. A few collinear magnetic orders are tried wherever a moment survives, and the relaxation keeps the starting symmetry unless such an order lowers it. All this is at 0 K, for perfectly ordered crystals, without zero-point energy, spin–orbit coupling, a Hubbard U or long-range dispersion forces. VASP gives the energies, forces and stresses, and our own optimiser moves the atoms and the cell, with the stress corrected for the finite cutoff. With moments it converges badly in VASP at these settings. In our tests on 16 small magnets a tenth of its runs failed, and only four crystals had a result after four or more hours on 16 CPUs. Four elements that it doesn't take here converged in it to energies that seem too low by over 0.1 eV per atom, and a compound could do the same.", "caveats": ["In our tests this functional took one or more elements, which it isn't run on, to energies that seem too low by over 0.1 eV per atom. A compound could do the same."]}, "values": {"volume_Å3_per_atom": 20.51, "density_g_per_cm3": 14.95, "formation_energy_eV_per_atom": -0.398, "band_gap_eV": 0.0, "magnetic_order": "none"}, "structure": {"cell": {"a": 3.237, "c": 11.742}, "sites": [["Hf", "4e", 0, 0, 0.3372], ["Au", "2a", 0, 0, 0]], "relaxed_in": "r²SCAN-L", "starting_structure": "a measured one from the Crystallography Open Database", "before_relaxation": {"space_group": "I4/mmm", "cell": {"a": 3.231, "c": 11.606}, "sites": [["Hf", "4e", 0, 0, 0.34], ["Au", "2a", 0, 0, 0]]}}, "measured": ["Measured at an unlisted temperature: a = 3.231 Å and c = 11.606 Å (Transactions of the Metallurgical Society of AIME 224, 195, 1962; COD 1510176). The relaxed volume is 1.6% larger. In the measured cell, the relaxed fractional coordinates put every atom within 0.04 Å of its measured place."], "notes_on_the_results": {"notes": ["Relaxed Hf₂Au: space group I4/mmm, 3 atoms in the primitive cell, 20.51 Å³ per atom, 14.95 g/cm³", "Neighbours: Hf has 4 Au at 2.98 Å and 8 Hf (4 at 3.07 and 4 at 3.24 Å) [cuboctahedron]. Au has 8 Hf at 2.98 Å and 4 Au at 3.24 Å [cuboctahedron].", "Formation energy: −0.398 eV per atom, from hcp Hf (space group P6_3/mmc) and fcc Au (space group Fm-3m).", "Magnetism: no moments. No lower state came from starting with parallel spins.", "Band gap (r²SCAN-L): none, so it is a metal. The density of states at the Fermi level, averaged over about 0.1 eV, is 0.32 per eV per atom."]}, "run_times": {"this_calculation": ["VASP, r²SCAN-L single point, 3 runs (3 atoms, light settings): from 79 s (400 k-points) to 3.2 min (400 k-points, spin-polarised) on 4 vCPUs (AMD EPYC), summing to 6.3 min.", "The learned potential PET-OMat, finite-difference Hessian to precondition DFT's relaxation, 2 runs (3 atoms): 10 to 13 s each on 4 vCPUs.", "VASP, r²SCAN-L relaxation (3 atoms, 400 k-points, 4 steps): 5.6 min on 4 vCPUs (AMD EPYC).", "VASP, r²SCAN-L relaxation (3 atoms, 1,728 k-points, 4 steps): 6.5 min on 16 vCPUs (AMD EPYC).", "VASP, r²SCAN-L single point with band energies (3 atoms, 800 k-points, bands at 172 k-points): 1.7 min on 16 vCPUs (AMD EPYC).", "Together these used 3.0 vCPU-hours."]}}